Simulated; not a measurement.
{"formula": "Li2V3Si3O10", "space_group": "C2/c", "property": "orbital make-up of the electronic states", "method": {"name": "r²SCAN+U (U = 1 eV on V), with Löwdin's projections of the states", "program": "our DFT code", "known_error": "In our tests on eleven compounds of Cr to Ni, VASP's U, which acts on other orbitals than our DFT code's, gave the d states 1 to 9 points more of the valence edge, in one made the lowest empty state another band's, and moved the d states' centre up by up to 0.4 eV and the anion's p down by up to 0.6 in the five where those were compared, while another choice of orbitals often changes a share by 10 to 60% of itself."}, "notes": ["Our DFT code projects the states on free atoms' orbitals, made orthogonal by Löwdin's method, and our own script averages over energy, so counts and shares are approximate.", "A shell's centre is the mean energy of the middle 80% of its filled states, over all its element's atoms, and its marks are the means around their 10% and 90% points. Its count includes its share of the bonds, so a formally empty shell has one too.", "What a shell has below the lowest energy that is counted, as in the 2s bands of N, O and F, is left out, so its count can be short.", "Energies are from the valence-band top, and states are counted down to −12 eV. A shell may have gaps between its marks, so its centre is a mean and needn't be a level. Weight in a distant band can pull a mark far out, and the centre too.", "The U lowers the filled states of the shell that it acts on and raises the empty ones, so these figures depend on its size.", "The shares of the highest filled and the lowest empty state are means over any states that are degenerate with them. Those within 0.3 eV can differ, since a flatter band nearby can outweigh that state.", "The remaining notes are on the crystal's structure and ground state.", "In our tests on oxides, the gap in r²SCAN with a U missed measured ones by 0.5 eV on average, and was about as often too wide as too narrow.", "r²SCAN+U can choose the wrong magnetic order, or give one to a crystal that really has none."], "caution": "Some of these results are doubtful; see the notes after them.", "structure": {"cell": {"a": 15.634, "b": 4.79, "c": 10.437, "beta": 92.67}, "sites": [["Li", "8f", 0.0575, 0.1957, 0.9753], ["V", "4c", 0.25, 0.25, 0], ["V", "8f", 0.1512, 0.2381, 0.7142], ["Si", "4e", 0, 0.1993, 0.25], ["Si", "8f", 0.1556, 0.3167, 0.4005], ["O", "8f", 0.0408, 0.017, 0.1385], ["O", "8f", 0.0706, 0.4296, 0.3125], ["O", "8f", 0.1481, 0.461, 0.5395], ["O", "8f", 0.1538, 0.018, 0.8956], ["O", "8f", 0.2354, 0.4748, 0.3351]], "relaxed_in": "r²SCAN+U (U = 1 eV on V)", "starting_structure": "a calculated one from the Materials Project"}, "values": {"filled_shells": {"V 3d": {"electrons_per_atom": 3.5, "centre_eV": -0.89, "lower_mark_eV": -5.7, "upper_mark_eV": -0.1}, "Si 3p": {"electrons_per_atom": 0.9, "centre_eV": -7.33, "lower_mark_eV": -9.4, "upper_mark_eV": -5.2}, "O 2p": {"electrons_per_atom": 5.2, "centre_eV": -5.69, "lower_mark_eV": -8.4, "upper_mark_eV": -3.9}}, "shares_within_0.3_eV_of_the_valence_band_top_percent": {"V 3d": 90, "O 2p": 8, "the rest": 1}, "shares_within_0.3_eV_of_the_conduction_band_bottom_percent": {"V 3d": 5, "O 2p": 3, "Si 3p": 1, "the rest": 90}, "shares_of_the_highest_filled_state_percent": {"V 3d": 85, "O 2p": 13, "the rest": 1}, "shares_of_the_lowest_empty_state_percent": {"V 3d": 4, "O 2p": 1, "Si 3p": 1, "the rest": 94}, "other_spins_edge_below_the_valence_band_top_eV": 0.01, "other_spins_edge_above_the_conduction_band_bottom_eV": 0.22, "top_and_bottom_have_opposite_spins": false}, "ground_state": {"method": "r²SCAN+U", "program": "our DFT code", "energy_above_hull_meV_per_atom": 47, "magnetic_order": "ferrimagnetic", "kind_of_order_is_decided_in_this_method": false}, "notes_on_the_results": {"notes": ["The rest of the states lies in shells that aren't named, such as most elements' outer s, or in no orbital, as between the atoms. At the conduction-band bottom it is so large that the named shells are a poor description. Most metals' empty p shells aren't projected on, so their neighbours' counts and shares take in part of that weight.", "The remaining notes are on the crystal's structure and ground state.", "The magnetic order is undecided, since the lowest states are too close to rank with confidence.", "The gap depends on the order: in r²SCAN+U and on the same k-points, another state, with opposed spins and no net moment, has a gap that is 0.10 eV wider."]}, "run_times": {"this_property": ["Our DFT code, r²SCAN+U single point with density of states (36 atoms, 108 k-points, 864-point k-mesh for the density of states, spin-polarised): 5.0 min on 16 vCPUs (Intel Xeon)."]}}